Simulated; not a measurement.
{"formula": "SnF4", "space_group": "I4/mmm", "property": "Raman spectrum", "method": {"name": "harmonic modes at Γ, from force constants by displacements in r²SCAN+rVV10, and Born charges and Raman tensors by perturbation theory in r²SCAN, with Placzek's formula for a powder's areas at 532 nm and 300 K, off resonance", "program": "The DFT code, with our own scripts for the modes, their symmetries and their areas", "known_error": "In our tests on 40 insulators, half of 110 measured Raman lines were met within 1.4%, and nine in ten within 7%; the line of largest area was the one that is measured strongest in 8 of 10 crystals (whose spectra we took from memory), and no efficiency was set against a measured one."}, "notes": ["Strongest means of largest area. Widths aren't calculated, and a narrow line may stand taller.", "Only a few kinds of bond are examined in naming a mode's motion, so it may also stretch others.", "The values leave out spin–orbit coupling.", "The remaining notes are on the crystal's structure and ground state.", "The gap of a halide in r²SCAN+rVV10 is typically 25 to 35% too narrow, by our tests."], "caution": "The crystal's structure or ground state is in some doubt; see the notes after the results.", "structure": {"cell": {"a": 4.062, "c": 7.67}, "sites": [["Sn", "2a", 0, 0, 0], ["F", "4c", 0, 0.5, 0], ["F", "4e", 0, 0, 0.2462]], "relaxed_in": "r²SCAN+rVV10", "starting_structure": "a measured one from the Crystallography Open Database"}, "values": {"lines_allowed_by_symmetry": 2, "strongest_line_cm-1": 599, "strongest_line_percent_of_area": 79, "strongest_line_efficiency_1e-9_per_cm_per_sr": 95, "total_efficiency_1e-9_per_cm_per_sr": 120, "lines": [{"frequency_cm-1": 228, "symmetry": "Eg", "area_percent_of_strongest": 27, "kinetic_energy_and_motion": "F 100%"}, {"frequency_cm-1": 599, "symmetry": "A1g", "area_percent_of_strongest": 100, "kinetic_energy_and_motion": "F 100%; stretches Sn–F"}], "optical_modes_by_where_symmetry_allows_them": {"Raman": "A1g + Eg", "infrared": "2A2u + 3Eu", "neither Raman nor infrared": "B2u"}, "mean_electronic_permittivity": 2.37}, "ground_state": {"method": "r²SCAN+rVV10", "program": "dft", "energy_above_hull_meV_per_atom": 0, "magnetic_order": "none"}, "notes_on_the_results": {"notes": ["In the vibration at 599 cm⁻¹, with the largest move of an atom taken as 0.1 Å, the first-order changes of length include 0.00 to +0.10 Å for Sn–F (1.89 to 2.03 Å long, and changing most at 1.89).", "For the two strongest lines, the sites with at least 15% of the kinetic energy are: F2 (100%) in the A1g line at 599 cm⁻¹; F2 (100%) in the Eg line at 228 cm⁻¹. An element's sites are numbered in the structure's order.", "A separate calculation of its harmonic spectrum, by frozen waves, found no imaginary mode at its own wavevectors.", "The remaining notes are on the crystal's structure and ground state.", "Learned potentials relaxed some other structures of this formula and put them higher, and DFT didn't calculate them, so one may still be lower."]}, "run_times": {"this_property": ["r²SCAN+rVV10 finite-difference Γ-point phonons with their ground state (5 atoms, 128 k-points): 20 s on 4 vCPUs (AMD EPYC).", "r²SCAN DFPT permittivity and Born charges with their ground state (5 atoms, 128 k-points, further k-points of its own for the field's response): 8 s on 4 vCPUs (AMD EPYC).", "r²SCAN DFPT Raman tensors and χ⁽²⁾ with their ground state (5 atoms, 4×4×4 k-mesh, 6×6×6 k-mesh for the density and further k-points of its own for the field's response): 16 s on 16 vCPUs (AMD EPYC).", "Together these used 6.1 vCPU-minutes."]}}